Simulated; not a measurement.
{"formula": "Ca2AgGa2", "space_group": "C2/m", "property": "Bader charges", "method": {"name": "r²SCAN, with Bader's analysis of the density", "program": "our DFT code", "known_error": "In our tests on over 100 crystals, our DFT code's and VASP's mean charges of an element differed by 0.01 e in the median, and by about 0.3 e at most, in perchlorates, where our DFT code's match a calculation with all the electrons."}, "notes": ["Sites are numbered by element in the order of the structure's list, and are given only where an element's atoms differ by 0.05 e or more.", "A Bader charge is not an oxidation state: in a salt it's usually smaller, and in an alloy it also counts how the atoms share the space.", "Our own script averages the atoms' charges, and gives any maximum of the density on a bond between two like atoms of a non-metal or metalloid to those atoms.", "Electrons between the atoms, as in an electride, count as an atom's unless the density has a maximum there."], "structure": {"cell": {"a": 10.574, "b": 4.614, "c": 11.011, "beta": 118.17}, "sites": [["Ca", "4i", 0.014, 0, 0.3295], ["Ca", "4i", 0.1934, 0, 0.1099], ["Ag", "4i", 0.2735, 0, 0.6487], ["Ga", "4i", 0.3631, 0, 0.4374], ["Ga", "4i", 0.4883, 0, 0.1079]], "relaxed_in": "r²SCAN", "starting_structure": "a calculated one from the Alexandria database"}, "values": {"mean_charges_e": {"Ca": 1.36, "Ag": -0.88, "Ga": -0.92}, "charges_of_unlike_sites_e": {"Ga1": -0.52, "Ga2": -1.31}, "mean_basin_volumes_Å3": {"Ca": 15.5, "Ag": 27.2, "Ga": 30.1}}, "ground_state": {"method": "r²SCAN", "program": "our DFT code", "energy_above_hull_meV_per_atom": 32, "magnetic_order": "none"}, "run_times": {"this_property": ["Our DFT code, r²SCAN single point with Bader charges (10 atoms, 450 k-points): 20 s on 16 vCPUs (AMD EPYC)."]}}